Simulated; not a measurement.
{"formula": "FeNi9Zn2", "space_group": "P4/mmm", "property": "magnetic ground state among collinear orders", "method": {"name": "r²SCAN", "program": "dft", "known_error": "On metals of V to Ni other than oxides and halides in our tests, it told rightly whether a magnet has a net moment or is an antiferromagnet in 82 of 96, made strong magnets' net moments 14% too large on average, and gave moments to 13 of 22 that have no magnetic order. Its competing phases and elements may have used any of our builds. Put on one zero, their energies agreed within 0.13 meV per atom in nine of ten, but about one magnetic run in fifty ended in another state."}, "notes": ["The moments are spins alone, and a site's is that within a sphere whose radius is about 0.4 of its atom's shortest bond.", "A label such as Ni1 counts that element's sites, in the structure's order.", "Moments that are too large can reverse the polarisation's sign, as they do in iron.", "r²SCAN puts the magnetic metals Cr, Fe and Co too low in energy beside many of their compounds, so one that has been made can seem unstable, most of all where that element is among its competing phases.", "In our tests r²SCAN made most magnetic metals' net moments too large, a few by over half. A weak moment can be several times too large, and even a large one may not be real."], "caution": "Some of these results are doubtful; see the notes after them.", "structure": {"cell": {"a": 3.53, "c": 10.55}, "sites": [["Fe", "1a", 0, 0, 0], ["Ni", "1c", 0.5, 0.5, 0], ["Ni", "2e", 0, 0.5, 0.5], ["Ni", "2h", 0.5, 0.5, 0.332], ["Ni", "4i", 0, 0.5, 0.1633], ["Zn", "2g", 0, 0, 0.3332]], "relaxed_in": "r²SCAN", "starting_structure": "a calculated one from the Alexandria database"}, "values": {"magnetic_order": "ferromagnetic", "kind_of_order_is_decided_in_this_method": true, "net_moment_μB_per_formula_unit": 7.86, "magnetisation_T": 0.7, "site_moments_μB": {"Fe": 3.14, "Ni1": 0.74, "Ni2": 0.48, "Ni3": 0.54, "Ni4": 0.68, "Zn": -0.04}, "spin_polarisation_at_fermi_level_percent": -44, "list_of_orders": [{"order": "parallel spins", "energy_meV_per_magnetic_atom": 0}, {"order": "spins opposed in none of the Fe–Fe pairs at 3.53 Å, none at 4.99 Å and half at 10.55 Å", "energy_meV_per_magnetic_atom": 6.4}, {"order": "spins opposed in none of the Fe–Fe pairs at 3.53 Å, none at 4.99 Å and all at 10.55 Å", "energy_meV_per_magnetic_atom": 10.6}, {"order": "parallel spins on Fe with Ni2 opposed", "energy_meV_per_magnetic_atom": 35}, {"order": "spins opposed in all of the Fe–Fe pairs at 3.53 Å, none at 4.99 Å and none at 10.55 Å", "energy_meV_per_magnetic_atom": 61}]}, "ground_state": {"method": "r²SCAN", "program": "dft", "energy_above_hull_meV_per_atom": 11}, "notes_on_the_results": {"notes": ["By their coarse meshes of k-points, the list's energies can be several meV off.", "The polarisation is averaged over about 0.1 eV, and is negative since it favours the minority spin.", "This is the lowest state found from ten collinear starts. The list's distances and energies, per magnetic atom, are from rougher runs with fewer k-points, on the structure relaxed from parallel spins. With the two compared states relaxed and with the full k-points, the best other state of short period (spins opposed in none of the pairs at 3.53 Å, none at 4.99 Å and all at 10.55 Å) lies 11.7 meV per magnetic atom higher. An order that turns over less often, as with two layers up and two down, or unevenly, as with one spin in four, lies closer to parallel spins, at +6.4 meV per magnetic atom in the rougher runs, but isn't counted as the best other state. The list leaves out further states, from +50 up. The atoms that count as magnetic here are all of the Fe and 7/9 of the Ni."]}}